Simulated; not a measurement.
{"material": "PtGa₂ on Ge(111)", "family": "metallic compounds on silicon and germanium", "design": {"semiconductor": "Ge", "face": "(111)", "contact": "PtGa2"}, "name": "PtGa₂ on Ge(111)", "semiconductor": "Ge", "semiconductor_face": "(111)", "contact": "PtGa2", "contact_structure": "fluorite type", "contact_space_group": "Fm-3m", "spin": "none, so any magnetic order is left out", "terminating_element": null, "segregated_element": null, "method": "Periodic cells of alternating semiconductor and contact, each with two interfaces and its own orientation of the contact, which takes the strain. The learned potential PET-MAD chose each cell's endings and arrangement. Our DFT code then relaxed all but the semiconductor's middle in r²SCAN (PAW, 480 eV). A barrier joins r²SCAN's Fermi level to the bulk's HSE06 band edges through the electrostatic potential in that middle, with spin–orbit coupling in the valence edge. It and the interface energy are means of the cell's two interfaces. The interface energy is against the bulk semiconductor and the strained contact, whose strain energy is the learned potential's, at the chemical potentials given, which are in the middle of any range that is left free, and against the pure element for any added atoms. That with no reservoir has each cell at the potentials that favour it least, of those that the two crystals allow. A relaxation has settled once its forces are under 0.12 eV/Å and the next step promises under 0.03 eV, or once they are under 0.35 eV/Å and two steps have gained under 0.03 eV.", "check_against_measurements": {"summary": "This method failed its comparison with measurements on such contacts. Against published barriers of 12 compound contacts on Si and Ge, half of them sputtered nitrides and most with one reading, it was 0.30 eV off (root mean square). The difference between two contacts was 0.36 eV off, which is worse than the 0.26 eV of predicting none, and had the right sign in only 7 of 18 pairs that differ by 0.2 eV or more. Three of the nitrides, including the worst miss, had an amorphous layer at the interface, which the calculation lacks, but it fails without them too. SiGe and interface energies are unchecked. So these values are this method's, and aren't known to be a real contact's.", "properties": {}}, "known_limit": "In the comparison with measurements, six of the seven contacts on Ge whose electron barriers were calculated under 0.35 eV measure 0.49 to 0.60 eV. So a low calculated electron barrier on Ge, or a high one for holes, is probably not a real contact's.", "notes": ["every interface is clean and at 0 K; the search lets the outer 3 to 4 Å of each crystal mix, which for a reactive metal can take up most or all of the contact, as that may be only 11 Å thick", "the search is short and can miss the lowest arrangement, and the barriers have no image lowering or band bending", "the k-mesh is shifted to leave out the zone's centre, so states at a band's very edge aren't sampled; a negative barrier means that the Fermi level lies in the band, and its size is rough", "VASP supplied the band edges' small steps from the k-mesh to the true extrema, and the spin–orbit shift"], "electron_barrier_eV": 0.56, "hole_barrier_eV": 0.1, "hse06_band_gap_eV": 0.65, "interface_energy_J_per_m2": 0.51, "interface_energy_with_no_reservoir_J_per_m2": 1.05, "values_are": "means over the cells", "cells_without_a_result": 0, "barrier_standard_error_eV": 0.08, "barrier_standard_error_is": "from the 0.14 eV by which such a contact's cells usually scatter", "chemical_potentials_against_the_elements_eV": {"Ge": 0.0, "Pt": -0.95, "Ga": -0.47}, "cells": [{"contact_face": "(111)", "contact_strains_percent": [-4.4, -4.4], "area_angstrom2": 41.8, "formula": "Ga18Ge42Pt12", "electron_barrier_eV": 0.53, "hole_barrier_eV": 0.12, "interface_energy_J_per_m2": 0.47, "k_mesh": [4, 4, 1], "largest_force_eV_per_angstrom": 0.081, "relaxation_settled": true, "thickest_mixed_layer_angstrom": 0.0, "contact_atoms": 30, "contact_atoms_over_3.6_angstrom_from_the_semiconductors": 18, "structure_from_the_learned_potential": {"lattice_angstrom": [[0.0, 6.951, 0.0], [-6.02, -3.476, 0.0], [-0.027, 2.32, 35.205]], "species": ["Ga", "Ga", "Ga", "Ga", "Ga", "Ga", "Pt", "Pt", "Pt", "Ge", "Ge", "Ge", "Ge", "Ge", "Ge", "Ge", "Ge", "Ge", "Ge", "Ge", "Ge", "Ge", "Ge", "Ge", "Ge", "Ge", "Ge", "Ge", "Ge", "Ge", "Ge", "Ge", "Ge", "Ge", "Ge", "Ge", "Ge", "Ge", "Ge", "Ge", "Ge", "Ge", "Ge", "Ge", "Ge", "Ge", "Ge", "Ge", "Ge", "Ge", "Ge", "Pt", "Pt", "Pt", "Ga", "Ga", "Ga", "Ga", "Ga", "Ga", "Pt", "Pt", "Pt", "Ga", "Ga", "Ga", "Ga", "Ga", "Ga", "Pt", "Pt", "Pt"], "cartesian_positions_angstrom": [[-1.994, 5.802, -14.702], [-4.001, 2.327, -14.702], [-6.007, -1.149, -14.702], [-4.002, 4.641, -13.135], [-6.008, 1.166, -13.135], [-1.995, 1.166, -13.135], [-1.998, 5.8, -12.078], [-6.012, -1.151, -12.078], [-4.005, 2.325, -12.078], [-4.004, 0.006, -11.086], [-1.998, 3.482, -11.086], [-6.011, 3.482, -11.086], [-4.009, 0.002, -8.623], [-2.003, 3.476, -8.623], [-6.015, 3.477, -8.623], [-4.009, 4.637, -7.793], [-2.002, 1.159, -7.792], [-6.017, 1.16, -7.792], [-2.007, 1.158, -5.325], [-4.013, -2.317, -5.325], [0.0, 4.634, -5.325], [0.0, 2.317, -4.506], [-2.007, 5.793, -4.506], [-4.013, 2.317, -4.506], [0.0, 2.317, -2.048], [-2.007, -1.158, -2.048], [-4.013, 2.317, -2.048], [-4.013, 0.0, -1.229], [0.0, 6.951, -1.229], [-2.007, 3.476, -1.229], [-4.013, 0.0, 1.229], [0.0, 0.0, 1.229], [-2.007, 3.476, 1.229], [-2.007, 1.158, 2.048], [-4.013, 4.634, 2.048], [0.0, 4.634, 2.048], [-2.007, 1.158, 4.506], [-4.013, -2.317, 4.506], [0.0, 4.634, 4.506], [0.0, 2.317, 5.325], [-2.007, 5.793, 5.325], [-4.013, 2.317, 5.325], [-4.019, 2.318, 7.792], [-6.025, -1.158, 7.792], [-2.011, 5.793, 7.792], [-4.019, 0.0, 8.624], [-2.012, 3.476, 8.624], [-6.025, 3.477, 8.624], [-6.03, -3.466, 11.09], [-4.024, 0.009, 11.089], [-2.017, 3.485, 11.09], [-4.025, -2.307, 12.092], [-6.032, 1.168, 12.092], [-2.018, 1.168, 12.092], [-4.024, 2.327, 13.149], [-6.031, -1.148, 13.15], [-2.018, -1.148, 13.15], [-4.026, -2.307, 14.714], [-6.033, 1.169, 14.714], [-2.019, 1.169, 14.714], [-4.028, 2.327, 15.768], [-0.015, 2.327, 15.768], [-2.022, -1.149, 15.768], [-6.033, -3.464, 16.822], [-2.02, 3.487, 16.822], [-4.026, 0.011, 16.821], [-4.027, 2.328, 18.398], [-6.034, -1.147, 18.398], [-2.021, -1.147, 18.398], [-0.016, 0.011, 19.453], [-2.023, 3.487, 19.453], [-4.03, 0.011, 19.453]]}, "structure_relaxed_in_r2scan": {"lattice_angstrom": [[0.0, 6.951, 0.0], [-6.02, -3.476, 0.0], [-0.015, 2.319, 35.22]], "species": ["Ga", "Ga", "Ga", "Ga", "Ga", "Ga", "Pt", "Pt", "Pt", "Ge", "Ge", "Ge", "Ge", "Ge", "Ge", "Ge", "Ge", "Ge", "Ge", "Ge", "Ge", "Ge", "Ge", "Ge", "Ge", "Ge", "Ge", "Ge", "Ge", "Ge", "Ge", "Ge", "Ge", "Ge", "Ge", "Ge", "Ge", "Ge", "Ge", "Ge", "Ge", "Ge", "Ge", "Ge", "Ge", "Ge", "Ge", "Ge", "Ge", "Ge", "Ge", "Pt", "Pt", "Pt", "Ga", "Ga", "Ga", "Ga", "Ga", "Ga", "Pt", "Pt", "Pt", "Ga", "Ga", "Ga", "Ga", "Ga", "Ga", "Pt", "Pt", "Pt"], "cartesian_positions_angstrom": [[-1.992, 5.796, -14.683], [-3.998, 2.321, -14.683], [-6.005, -1.155, -14.683], [-4.047, 4.664, -13.119], [-6.054, 1.188, -13.119], [-2.041, 1.189, -13.119], [-2.034, 5.818, -12.094], [-6.047, -1.134, -12.094], [-4.04, 2.342, -12.094], [-3.997, 0.002, -11.077], [-1.99, 3.477, -11.077], [-6.003, 3.477, -11.077], [-4.027, 0.014, -8.602], [-2.02, 3.489, -8.602], [-6.033, 3.49, -8.602], [-4.021, 4.645, -7.796], [-2.014, 1.168, -7.796], [-6.028, 1.168, -7.796], [-2.007, 1.158, -5.325], [-4.013, -2.317, -5.325], [0.0, 4.634, -5.325], [0.0, 2.317, -4.506], [-2.007, 5.793, -4.506], [-4.013, 2.317, -4.506], [0.0, 2.317, -2.048], [-2.007, -1.158, -2.048], [-4.013, 2.317, -2.048], [-4.013, 0.0, -1.229], [0.0, 6.951, -1.229], [-2.007, 3.476, -1.229], [-4.013, 0.0, 1.229], [0.0, 0.0, 1.229], [-2.007, 3.476, 1.229], [-2.007, 1.158, 2.048], [-4.013, 4.634, 2.048], [0.0, 4.634, 2.048], [-2.007, 1.158, 4.506], [-4.013, -2.317, 4.506], [0.0, 4.634, 4.506], [0.0, 2.317, 5.325], [-2.007, 5.793, 5.325], [-4.013, 2.317, 5.325], [-4.006, 2.309, 7.797], [-6.013, -1.166, 7.797], [-2.0, 5.785, 7.797], [-4.001, -0.011, 8.603], [-1.995, 3.464, 8.603], [-6.008, 3.464, 8.603], [-6.04, -3.463, 11.078], [-4.034, 0.013, 11.078], [-2.027, 3.488, 11.078], [-3.99, -2.327, 12.096], [-5.997, 1.149, 12.096], [-1.984, 1.149, 12.096], [-3.983, 2.302, 13.124], [-5.99, -1.173, 13.124], [-1.976, -1.173, 13.124], [-4.035, -2.304, 14.685], [-6.041, 1.171, 14.685], [-2.028, 1.171, 14.685], [-4.034, 2.33, 15.768], [-0.021, 2.33, 15.768], [-2.028, -1.146, 15.768], [-6.025, -3.471, 16.822], [-2.012, 3.48, 16.822], [-4.019, 0.005, 16.822], [-4.031, 2.332, 18.4], [-6.038, -1.144, 18.4], [-2.025, -1.144, 18.4], [-0.002, 0.006, 19.457], [-2.009, 3.482, 19.457], [-4.015, 0.006, 19.457]]}}, {"contact_face": "(111)", "contact_strains_percent": [-4.4, -4.4], "area_angstrom2": 41.8, "formula": "Ga18Ge42Pt12", "electron_barrier_eV": 0.59, "hole_barrier_eV": 0.07, "interface_energy_J_per_m2": 0.49, "k_mesh": [4, 4, 1], "largest_force_eV_per_angstrom": 0.088, "relaxation_settled": true, "thickest_mixed_layer_angstrom": 0.0, "contact_atoms": 30, "contact_atoms_over_3.6_angstrom_from_the_semiconductors": 18, "structure_from_the_learned_potential": {"lattice_angstrom": [[0.0, 6.951, 0.0], [-6.02, -3.476, 0.0], [-0.01, -2.324, 35.28]], "species": ["Ga", "Ga", "Ga", "Ga", "Ga", "Ga", "Pt", "Pt", "Pt", "Ge", "Ge", "Ge", "Ge", "Ge", "Ge", "Ge", "Ge", "Ge", "Ge", "Ge", "Ge", "Ge", "Ge", "Ge", "Ge", "Ge", "Ge", "Ge", "Ge", "Ge", "Ge", "Ge", "Ge", "Ge", "Ge", "Ge", "Ge", "Ge", "Ge", "Ge", "Ge", "Ge", "Ge", "Ge", "Ge", "Ge", "Ge", "Ge", "Ge", "Ge", "Ge", "Pt", "Pt", "Pt", "Ga", "Ga", "Ga", "Ga", "Ga", "Ga", "Pt", "Pt", "Pt", "Ga", "Ga", "Ga", "Ga", "Ga", "Ga", "Pt", "Pt", "Pt"], "cartesian_positions_angstrom": [[-2.002, 1.167, -14.748], [-6.016, 1.167, -14.748], [-4.009, 4.643, -14.748], [-2.001, 5.803, -13.179], [-4.008, 2.327, -13.179], [-6.014, -1.148, -13.179], [-4.009, 4.644, -12.125], [-2.003, 1.168, -12.124], [-6.016, 1.168, -12.124], [-6.015, 3.484, -11.119], [-4.008, 0.009, -11.119], [-2.002, 3.484, -11.119], [-6.014, 3.476, -8.638], [-2.001, 3.476, -8.638], [-4.007, 0.0, -8.638], [-2.001, 1.159, -7.794], [-4.008, 4.634, -7.794], [-6.015, 1.159, -7.794], [-2.007, 1.158, -5.325], [-4.013, -2.317, -5.325], [0.0, 4.634, -5.325], [0.0, 2.317, -4.506], [-2.007, 5.793, -4.506], [-4.013, 2.317, -4.506], [0.0, 2.317, -2.048], [-2.007, -1.158, -2.048], [-4.013, 2.317, -2.048], [-4.013, 0.0, -1.229], [0.0, 6.951, -1.229], [-2.007, 3.476, -1.229], [-4.013, 0.0, 1.229], [0.0, 0.0, 1.229], [-2.007, 3.476, 1.229], [-2.007, 1.158, 2.048], [-4.013, 4.634, 2.048], [0.0, 4.634, 2.048], [-2.007, 1.158, 4.506], [-4.013, -2.317, 4.506], [0.0, 4.634, 4.506], [0.0, 2.317, 5.325], [-2.007, 5.793, 5.325], [-4.013, 2.317, 5.325], [-4.018, 2.321, 7.794], [-2.011, 5.793, 7.794], [-6.022, -1.156, 7.794], [-2.01, 3.476, 8.633], [-4.016, 0.004, 8.633], [-6.026, 3.478, 8.633], [-4.021, -0.0, 11.115], [-2.015, 3.475, 11.115], [-6.028, 3.475, 11.115], [-4.022, 2.316, 12.127], [-6.028, -1.159, 12.127], [-2.015, 5.792, 12.127], [-6.026, 1.158, 13.182], [-2.013, 1.158, 13.182], [-4.02, 4.634, 13.182], [-4.019, 2.318, 14.747], [-6.026, -1.157, 14.747], [-2.013, 5.794, 14.747], [-6.027, 1.159, 15.8], [-4.02, 4.634, 15.8], [-2.014, 1.159, 15.8], [-2.012, 3.476, 16.854], [-6.026, 3.476, 16.854], [-4.019, 0.001, 16.854], [-6.025, 1.161, 18.428], [-4.018, 4.636, 18.428], [-2.012, 1.161, 18.428], [-2.013, 3.477, 19.486], [-6.026, 3.477, 19.486], [-4.02, 0.001, 19.486]]}, "structure_relaxed_in_r2scan": {"lattice_angstrom": [[0.0, 6.951, 0.0], [-6.02, -3.476, 0.0], [-0.012, -2.323, 35.293]], "species": ["Ga", "Ga", "Ga", "Ga", "Ga", "Ga", "Pt", "Pt", "Pt", "Ge", "Ge", "Ge", "Ge", "Ge", "Ge", "Ge", "Ge", "Ge", "Ge", "Ge", "Ge", "Ge", "Ge", "Ge", "Ge", "Ge", "Ge", "Ge", "Ge", "Ge", "Ge", "Ge", "Ge", "Ge", "Ge", "Ge", "Ge", "Ge", "Ge", "Ge", "Ge", "Ge", "Ge", "Ge", "Ge", "Ge", "Ge", "Ge", "Ge", "Ge", "Ge", "Pt", "Pt", "Pt", "Ga", "Ga", "Ga", "Ga", "Ga", "Ga", "Pt", "Pt", "Pt", "Ga", "Ga", "Ga", "Ga", "Ga", "Ga", "Pt", "Pt", "Pt"], "cartesian_positions_angstrom": [[-2.015, 1.174, -14.716], [-6.029, 1.174, -14.716], [-4.022, 4.649, -14.716], [-1.979, 5.784, -13.154], [-3.985, 2.309, -13.154], [-5.992, -1.167, -13.154], [-3.992, 4.629, -12.136], [-1.985, 1.154, -12.136], [-5.998, 1.154, -12.136], [-6.042, 3.497, -11.09], [-4.036, 0.021, -11.09], [-2.029, 3.497, -11.09], [-6.05, 3.495, -8.602], [-2.037, 3.495, -8.602], [-4.043, 0.02, -8.602], [-2.028, 1.174, -7.791], [-4.035, 4.649, -7.791], [-6.042, 1.174, -7.791], [-2.007, 1.158, -5.325], [-4.013, -2.317, -5.325], [0.0, 4.634, -5.325], [0.0, 2.317, -4.506], [-2.007, 5.793, -4.506], [-4.013, 2.317, -4.506], [0.0, 2.317, -2.048], [-2.007, -1.158, -2.048], [-4.013, 2.317, -2.048], [-4.013, 0.0, -1.229], [0.0, 6.951, -1.229], [-2.007, 3.476, -1.229], [-4.013, 0.0, 1.229], [0.0, 0.0, 1.229], [-2.007, 3.476, 1.229], [-2.007, 1.158, 2.048], [-4.013, 4.634, 2.048], [0.0, 4.634, 2.048], [-2.007, 1.158, 4.506], [-4.013, -2.317, 4.506], [0.0, 4.634, 4.506], [0.0, 2.317, 5.325], [-2.007, 5.793, 5.325], [-4.013, 2.317, 5.325], [-3.994, 2.306, 7.79], [-1.987, 5.779, 7.79], [-5.998, -1.171, 7.79], [-1.978, 3.458, 8.601], [-3.985, -0.016, 8.601], [-5.993, 3.459, 8.601], [-3.992, -0.014, 11.088], [-1.985, 3.461, 11.088], [-5.998, 3.461, 11.088], [-4.035, 2.329, 12.136], [-6.042, -1.147, 12.136], [-2.029, 5.805, 12.136], [-6.049, 1.174, 13.155], [-2.035, 1.175, 13.155], [-4.042, 4.65, 13.155], [-4.005, 2.31, 14.716], [-6.012, -1.166, 14.715], [-1.998, 5.785, 14.716], [-6.015, 1.152, 15.805], [-4.008, 4.628, 15.805], [-2.001, 1.152, 15.805], [-2.018, 3.48, 16.854], [-6.031, 3.479, 16.854], [-4.024, 0.004, 16.854], [-6.021, 1.157, 18.438], [-4.014, 4.633, 18.438], [-2.008, 1.157, 18.438], [-2.024, 3.484, 19.49], [-6.037, 3.484, 19.49], [-4.031, 0.008, 19.49]]}}, {"contact_face": "(111)", "contact_strains_percent": [-4.4, -4.4], "area_angstrom2": 97.6, "formula": "Ga42Ge98Pt28", "electron_barrier_eV": 0.55, "hole_barrier_eV": 0.1, "interface_energy_J_per_m2": 0.56, "k_mesh": [4, 4, 1], "largest_force_eV_per_angstrom": 0.11, "relaxation_settled": true, "thickest_mixed_layer_angstrom": 0.0, "contact_atoms": 70, "contact_atoms_over_3.6_angstrom_from_the_semiconductors": 42, "structure_from_the_learned_potential": {"lattice_angstrom": [[-2.007, 10.427, 0.0], [-8.027, -6.951, 0.0], [0.318, 5.531, 34.764]], "species": ["Ga", "Ga", "Ga", "Ga", "Ga", "Ga", "Ga", "Ga", "Ga", "Ga", "Ga", "Ga", "Ga", "Ga", "Pt", "Pt", "Pt", "Pt", "Pt", "Pt", "Pt", "Ge", "Ge", "Ge", "Ge", "Ge", "Ge", "Ge", "Ge", "Ge", "Ge", "Ge", "Ge", "Ge", "Ge", "Ge", "Ge", "Ge", "Ge", "Ge", "Ge", "Ge", "Ge", "Ge", "Ge", "Ge", "Ge", "Ge", "Ge", "Ge", "Ge", "Ge", "Ge", "Ge", "Ge", "Ge", "Ge", "Ge", "Ge", "Ge", "Ge", "Ge", "Ge", "Ge", "Ge", "Ge", "Ge", "Ge", "Ge", "Ge", "Ge", "Ge", "Ge", "Ge", "Ge", "Ge", "Ge", "Ge", "Ge", "Ge", "Ge", "Ge", "Ge", "Ge", "Ge", "Ge", "Ge", "Ge", "Ge", "Ge", "Ge", "Ge", "Ge", "Ge", "Ge", "Ge", "Ge", "Ge", "Ge", "Ge", "Ge", "Ge", "Ge", "Ge", "Ge", "Ge", "Ge", "Ge", "Ge", "Ge", "Ge", "Ge", "Ge", "Ge", "Ge", "Ge", "Ge", "Ge", "Ge", "Pt", "Pt", "Pt", "Pt", "Pt", "Pt", "Pt", "Ga", "Ga", "Ga", "Ga", "Ga", "Ga", "Ga", "Ga", "Ga", "Ga", "Ga", "Ga", "Ga", "Ga", "Pt", "Pt", "Pt", "Pt", "Pt", "Pt", "Pt", "Ga", "Ga", "Ga", "Ga", "Ga", "Ga", "Ga", "Ga", "Ga", "Ga", "Ga", "Ga", "Ga", "Ga", "Pt", "Pt", "Pt", "Pt", "Pt", "Pt", "Pt"], "cartesian_positions_angstrom": [[-7.689, -3.054, -14.682], [-6.767, 1.144, -14.707], [-3.737, -1.693, -14.745], [-2.476, 6.379, -14.479], [-6.25, 5.108, -14.421], [-3.279, 2.485, -14.525], [-10.008, 3.415, -14.263], [-7.949, -0.543, -13.084], [-5.591, -3.177, -13.116], [-4.487, 0.218, -13.142], [-3.996, 4.643, -12.868], [-1.091, 1.953, -12.788], [-3.172, 8.479, -12.768], [-7.756, 3.425, -12.744], [-7.898, -2.827, -12.081], [-6.489, 1.287, -12.081], [-3.65, -1.967, -12.112], [-2.136, 6.178, -11.925], [-3.596, 2.244, -11.967], [-6.278, 5.477, -11.904], [-10.026, 3.462, -11.39], [-6.001, -1.171, -11.164], [-8.766, 1.163, -11.004], [-2.629, 0.063, -11.025], [-6.651, -4.725, -11.004], [-4.352, 6.721, -10.934], [-5.618, 3.288, -10.936], [-2.038, 3.885, -10.944], [-10.028, 3.476, -8.83], [-8.046, 0.088, -8.736], [-6.075, -3.539, -8.74], [-3.918, -0.026, -8.746], [-4.031, 6.949, -8.516], [-5.998, 3.454, -8.519], [-1.994, 3.499, -8.52], [-8.006, -2.264, -7.827], [-5.972, 1.115, -7.824], [-4.061, -2.329, -7.824], [-2.007, 8.152, -7.784], [-1.966, 1.145, -7.788], [-8.052, 4.609, -7.786], [-4.009, 4.635, -7.745], [-8.027, -2.317, -5.325], [-2.007, 8.11, -5.325], [-6.02, 1.158, -5.325], [-8.027, 4.634, -5.325], [-2.007, 1.158, -5.325], [-4.013, 4.634, -5.325], [-4.013, -2.317, -5.325], [-6.02, -1.158, -4.506], [-8.027, 2.317, -4.506], [-4.013, 2.317, -4.506], [-6.02, 5.793, -4.506], [-8.027, -4.634, -4.506], [-2.007, 5.793, -4.506], [-2.007, -1.158, -4.506], [-6.02, -1.158, -2.048], [-8.027, 2.317, -2.048], [-4.013, 2.317, -2.048], [-6.02, 5.793, -2.048], [-8.027, -4.634, -2.048], [-2.007, 5.793, -2.048], [-2.007, -1.158, -2.048], [-4.013, 0.0, -1.229], [-6.02, 3.476, -1.229], [-2.007, 3.476, -1.229], [-4.013, 6.951, -1.229], [-6.02, -3.476, -1.229], [-8.027, 0.0, -1.229], [-2.007, 10.427, -1.229], [-4.013, 0.0, 1.229], [-6.02, 3.476, 1.229], [-2.007, 3.476, 1.229], [-4.013, 6.951, 1.229], [-6.02, -3.476, 1.229], [-8.027, 0.0, 1.229], [0.0, 0.0, 1.229], [-2.007, 1.158, 2.048], [-4.013, 4.634, 2.048], [-8.027, -2.317, 2.048], [-2.007, 8.11, 2.048], [-4.013, -2.317, 2.048], [-6.02, 1.158, 2.048], [-8.027, 4.634, 2.048], [-2.007, 1.158, 4.506], [-4.013, 4.634, 4.506], [-8.027, -2.317, 4.506], [-2.007, 8.11, 4.506], [-4.013, -2.317, 4.506], [-6.02, 1.158, 4.506], [-8.027, 4.634, 4.506], [-8.027, -4.634, 5.325], [-2.007, 5.793, 5.325], [-6.02, -1.158, 5.325], [-8.027, 2.317, 5.325], [-2.007, -1.158, 5.325], [-4.013, 2.317, 5.325], [-6.02, 5.793, 5.325], [-2.012, 5.792, 7.744], [-2.049, -1.145, 7.787], [-5.994, -1.129, 7.788], [-4.014, 2.275, 7.786], [-6.037, 5.742, 7.824], [-8.072, 2.362, 7.823], [-7.979, -4.622, 7.824], [-8.051, 0.024, 8.514], [-1.99, 3.477, 8.511], [-4.024, 6.928, 8.522], [-5.962, -3.409, 8.732], [-6.001, 3.39, 8.732], [-0.097, 0.023, 8.738], [-4.016, -0.0, 8.836], [-1.664, 3.703, 10.931], [-8.428, 0.193, 10.934], [-3.982, 6.539, 10.944], [-1.382, -0.066, 11.021], [-5.39, -2.224, 11.0], [-5.281, 2.319, 11.004], [-8.041, 4.648, 11.167], [-4.016, 0.013, 11.393], [-2.426, 8.184, 11.967], [-7.77, -2.001, 11.901], [-3.878, 4.249, 11.929], [-6.152, 6.313, 12.08], [-0.366, 1.966, 12.11], [-7.558, 2.189, 12.086], [-2.921, -1.951, 12.795], [-6.287, 0.047, 12.742], [-2.844, 1.95, 12.778], [-2.021, 5.786, 12.873], [-6.098, 4.026, 13.084], [-6.452, -3.773, 13.122], [-9.559, 3.257, 13.15], [-4.039, 0.062, 14.266], [-7.796, -1.629, 14.418], [-3.546, 4.052, 14.483], [-2.738, 7.942, 14.527], [-6.36, 6.537, 14.684], [-7.278, 2.339, 14.709], [-0.278, 1.696, 14.747], [-6.695, -3.499, 15.668], [-3.01, -1.936, 15.473], [-6.333, 0.143, 15.407], [-9.546, 2.878, 15.684], [-2.676, 1.896, 15.451], [-5.787, 4.252, 15.594], [-1.982, 5.726, 15.481], [-1.751, -0.138, 16.708], [-8.051, 4.684, 16.631], [-1.075, 3.604, 16.619], [-4.277, 6.194, 16.505], [-5.244, -1.726, 16.72], [-8.664, 0.649, 16.584], [-4.96, 2.04, 16.525], [-6.766, -3.456, 18.243], [-3.056, -2.066, 18.181], [-6.478, 0.309, 18.044], [-9.45, 2.816, 18.262], [-2.624, 1.928, 18.151], [-5.679, 4.327, 18.136], [-1.943, 5.676, 18.061], [-5.393, -1.562, 19.357], [-1.713, -0.197, 19.288], [-5.033, 2.081, 19.101], [-7.946, 4.759, 19.173], [-1.025, 3.637, 19.32], [-4.186, 6.128, 19.085], [-8.71, 0.518, 19.299]]}, "structure_relaxed_in_r2scan": {"lattice_angstrom": [[-2.007, 10.427, 0.0], [-8.027, -6.951, 0.0], [0.296, 5.584, 34.679]], "species": ["Ga", "Ga", "Ga", "Ga", "Ga", "Ga", "Ga", "Ga", "Ga", "Ga", "Ga", "Ga", "Ga", "Ga", "Pt", "Pt", "Pt", "Pt", "Pt", "Pt", "Pt", "Ge", "Ge", "Ge", "Ge", "Ge", "Ge", "Ge", "Ge", "Ge", "Ge", "Ge", "Ge", "Ge", "Ge", "Ge", "Ge", "Ge", "Ge", "Ge", "Ge", "Ge", "Ge", "Ge", "Ge", "Ge", "Ge", "Ge", "Ge", "Ge", "Ge", "Ge", "Ge", "Ge", "Ge", "Ge", "Ge", "Ge", "Ge", "Ge", "Ge", "Ge", "Ge", "Ge", "Ge", "Ge", "Ge", "Ge", "Ge", "Ge", "Ge", "Ge", "Ge", "Ge", "Ge", "Ge", "Ge", "Ge", "Ge", "Ge", "Ge", "Ge", "Ge", "Ge", "Ge", "Ge", "Ge", "Ge", "Ge", "Ge", "Ge", "Ge", "Ge", "Ge", "Ge", "Ge", "Ge", "Ge", "Ge", "Ge", "Ge", "Ge", "Ge", "Ge", "Ge", "Ge", "Ge", "Ge", "Ge", "Ge", "Ge", "Ge", "Ge", "Ge", "Ge", "Ge", "Ge", "Ge", "Ge", "Pt", "Pt", "Pt", "Pt", "Pt", "Pt", "Pt", "Ga", "Ga", "Ga", "Ga", "Ga", "Ga", "Ga", "Ga", "Ga", "Ga", "Ga", "Ga", "Ga", "Ga", "Pt", "Pt", "Pt", "Pt", "Pt", "Pt", "Pt", "Ga", "Ga", "Ga", "Ga", "Ga", "Ga", "Ga", "Ga", "Ga", "Ga", "Ga", "Ga", "Ga", "Ga", "Pt", "Pt", "Pt", "Pt", "Pt", "Pt", "Pt"], "cartesian_positions_angstrom": [[-7.656, -3.11, -14.666], [-6.742, 1.073, -14.674], [-3.728, -1.704, -14.703], [-2.458, 6.398, -14.458], [-6.296, 5.089, -14.399], [-3.269, 2.407, -14.479], [-9.993, 3.416, -14.137], [-7.937, -0.518, -13.009], [-5.608, -3.179, -13.091], [-4.479, 0.2, -13.119], [-4.02, 4.64, -12.777], [-1.109, 1.943, -12.733], [-3.172, 8.477, -12.716], [-7.761, 3.427, -12.67], [-7.926, -2.826, -12.088], [-6.452, 1.304, -12.06], [-3.65, -1.989, -12.095], [-2.115, 6.18, -11.891], [-3.623, 2.211, -11.92], [-6.301, 5.51, -11.865], [-10.022, 3.46, -11.332], [-5.986, -1.182, -11.195], [-8.764, 1.207, -11.007], [-2.579, 0.039, -11.034], [-6.689, -4.742, -11.018], [-4.33, 6.718, -10.937], [-5.632, 3.32, -10.924], [-2.062, 3.868, -10.956], [-10.038, 3.488, -8.784], [-8.068, 0.108, -8.724], [-6.079, -3.55, -8.739], [-3.916, -0.004, -8.744], [-4.023, 6.956, -8.511], [-6.004, 3.47, -8.502], [-2.01, 3.492, -8.524], [-8.016, -2.264, -7.85], [-5.978, 1.123, -7.837], [-4.059, -2.325, -7.843], [-2.01, 8.17, -7.773], [-1.964, 1.141, -7.778], [-8.063, 4.609, -7.777], [-4.007, 4.64, -7.746], [-8.027, -2.317, -5.325], [-2.007, 8.11, -5.325], [-6.02, 1.158, -5.325], [-8.027, 4.634, -5.325], [-2.007, 1.158, -5.325], [-4.013, 4.634, -5.325], [-4.013, -2.317, -5.325], [-6.02, -1.158, -4.506], [-8.027, 2.317, -4.506], [-4.013, 2.317, -4.506], [-6.02, 5.793, -4.506], [-8.027, -4.634, -4.506], [-2.007, 5.793, -4.506], [-2.007, -1.158, -4.506], [-6.02, -1.158, -2.048], [-8.027, 2.317, -2.048], [-4.013, 2.317, -2.048], [-6.02, 5.793, -2.048], [-8.027, -4.634, -2.048], [-2.007, 5.793, -2.048], [-2.007, -1.158, -2.048], [-4.013, 0.0, -1.229], [-6.02, 3.476, -1.229], [-2.007, 3.476, -1.229], [-4.013, 6.951, -1.229], [-6.02, -3.476, -1.229], [-8.027, 0.0, -1.229], [-2.007, 10.427, -1.229], [-4.013, 0.0, 1.229], [-6.02, 3.476, 1.229], [-2.007, 3.476, 1.229], [-4.013, 6.951, 1.229], [-6.02, -3.476, 1.229], [-8.027, 0.0, 1.229], [0.0, 0.0, 1.229], [-2.007, 1.158, 2.048], [-4.013, 4.634, 2.048], [-8.027, -2.317, 2.048], [-2.007, 8.11, 2.048], [-4.013, -2.317, 2.048], [-6.02, 1.158, 2.048], [-8.027, 4.634, 2.048], [-2.007, 1.158, 4.506], [-4.013, 4.634, 4.506], [-8.027, -2.317, 4.506], [-2.007, 8.11, 4.506], [-4.013, -2.317, 4.506], [-6.02, 1.158, 4.506], [-8.027, 4.634, 4.506], [-8.027, -4.634, 5.325], [-2.007, 5.793, 5.325], [-6.02, -1.158, 5.325], [-8.027, 2.317, 5.325], [-2.007, -1.158, 5.325], [-4.013, 2.317, 5.325], [-6.02, 5.793, 5.325], [-2.012, 5.784, 7.748], [-2.048, -1.143, 7.781], [-5.984, -1.133, 7.78], [-4.009, 2.257, 7.777], [-6.029, 5.738, 7.853], [-8.067, 2.35, 7.84], [-7.98, -4.628, 7.845], [-8.042, 0.003, 8.509], [-1.995, 3.469, 8.519], [-4.009, 6.932, 8.532], [-5.96, -3.401, 8.74], [-5.978, 3.366, 8.73], [-0.096, 0.002, 8.746], [-4.007, -0.014, 8.792], [-1.683, 3.701, 10.949], [-8.412, 0.149, 10.936], [-3.957, 6.548, 10.967], [-1.428, -0.049, 11.042], [-5.348, -2.216, 11.026], [-5.277, 2.264, 11.018], [-8.056, 4.647, 11.213], [-4.019, 0.007, 11.343], [-2.397, 8.206, 11.935], [-7.74, -2.04, 11.882], [-3.897, 4.238, 11.909], [-6.119, 6.294, 12.1], [-0.359, 1.978, 12.11], [-7.587, 2.163, 12.075], [-2.9, -1.952, 12.75], [-6.277, 0.041, 12.69], [-2.842, 1.938, 12.734], [-1.996, 5.778, 12.798], [-6.102, 3.987, 13.029], [-6.429, -3.78, 13.109], [-9.564, 3.262, 13.136], [-4.041, 0.045, 14.162], [-7.742, -1.63, 14.417], [-3.558, 4.011, 14.477], [-2.742, 7.999, 14.496], [-6.383, 6.564, 14.682], [-7.296, 2.379, 14.689], [-0.275, 1.687, 14.722], [-6.715, -3.545, 15.672], [-3.023, -1.904, 15.433], [-6.296, 0.198, 15.335], [-9.547, 2.898, 15.695], [-2.669, 1.835, 15.394], [-5.807, 4.271, 15.532], [-1.987, 5.759, 15.352], [-1.747, -0.164, 16.759], [-8.048, 4.662, 16.656], [-1.106, 3.615, 16.563], [-4.282, 6.209, 16.431], [-5.29, -1.722, 16.676], [-8.621, 0.652, 16.542], [-4.929, 2.06, 16.489], [-6.803, -3.448, 18.219], [-3.111, -2.043, 18.162], [-6.442, 0.332, 18.032], [-9.461, 2.825, 18.272], [-2.599, 1.947, 18.147], [-5.698, 4.376, 18.049], [-1.96, 5.727, 17.944], [-5.436, -1.587, 19.371], [-1.721, -0.199, 19.352], [-5.018, 2.159, 19.032], [-7.94, 4.765, 19.172], [-1.037, 3.734, 19.311], [-4.194, 6.139, 19.005], [-8.711, 0.513, 19.271]]}}], "notes_on_the_results": {"notes": ["the search could add or remove atoms at the chemical potentials given, as if from a reservoir, and the interface energy includes what that gained; had the two crystals been their only source, with pure elements left over, the same cells would give 1.05 J/m², or less if those elements reacted in turn"]}, "run_times": ["structure search with the learned potential PET-MAD, 3 runs (72 to 168 atoms): 336 to 666 s each on 16 vCPUs (AMD EPYC, Intel Xeon).", "r²SCAN relaxation in our DFT code, 3 runs (72 to 168 atoms): 49 to 264 s each on 16 vCPUs (AMD EPYC, Intel Xeon).", "r²SCAN single point in our DFT code (72 atoms): 124 s on 16 vCPUs (AMD EPYC).", "r²SCAN single point in our DFT code (72 atoms): 52 s on 16 vCPUs (AMD EPYC).", "r²SCAN single point in our DFT code (168 atoms): 206 s on 60 vCPUs (AMD EPYC)."]}